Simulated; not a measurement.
{"formula": "Sn6PoSe5", "space_group": "C2/m", "property": "relaxed structure and formation energy", "method": {"name": "r²SCAN+rVV10", "program": "our DFT code", "known_error": "On compounds with a large volume per atom in our tests, it missed measured formation enthalpies by 0.06 eV per atom and volumes by 1.7% on average."}, "notes": ["A learned potential took the relaxation's first steps, and DFT finished it. No distortion of lower symmetry was looked for, except any that an order of spins or orbitals brings, so the crystal may be unstable against one.", "The values with spin–orbit coupling rest on a further run, with no atom moved. All the others leave it out. In our tests on six compounds, our DFT code and VASP differed by 0.01 eV per atom on average in the coupling's effect on the formation energy.", "The hull is built from a list of measured and predicted phases of these elements, in the same method. Most of those were relaxed by a learned potential and then loosely by DFT, which in a few left the potential's cell as it was.", "Without spin–orbit coupling, which lowers free atoms of Tl, Pb, Bi and Po, the cohesive energy is too high.", "The density takes Po's mass number as 209.", "A label such as Sn1 counts that element's sites, in the structure's order.", "Our list of phases has no other structure of this formula, so none was compared.", "Nearly all the compounds of Po from which the hull is built are copies of like elements' compounds, so a missing competing phase is likelier than usual.", "Polonium has no stable isotope, so this crystal is radioactive.", "Its two gaps alone don't show whether spin–orbit coupling has inverted the bands."], "caution": "Some of these results are doubtful; see the notes after them.", "values": {"formation_energy_eV_per_atom": -0.367, "energy_above_hull_meV_per_atom": 55, "cohesive_energy_eV_per_atom": 3.43, "band_gap_eV": 0.0, "states_at_fermi_level_per_eV_per_atom": 0.002, "unenhanced_sommerfeld_coefficient_mJ_per_K2_per_mol_of_atoms": 0.005, "density_g_per_cm3": 6.52, "volume_Å3_per_atom": 27.94, "magnetic_order": "none", "formation_energy_with_spin_orbit_eV_per_atom": -0.345, "band_gap_with_spin_orbit_eV": 0.11, "dimensions_of_bonding": 3, "is_polar": false, "nearest_neighbours_Å": {"Sn–Se": 2.91, "Sn–Po": 3.15}, "neighbours": {"Sn1": "5 Se (1 at 2.91, 2 at 2.96 and 2 at 3.07 Å) and 1 Po at 3.17 Å", "Sn2": "5 Se at 2.99 to 3.07 Å and 1 Po at 3.15 Å", "Po": "6 Sn (4 at 3.15 and 2 at 3.17 Å) [octahedron]", "Se1": "6 Sn (2 at 2.91 and 4 at 3.06 Å)", "Se2": "6 Sn (2 at 2.99, 2 at 3.01 and 2 at 3.07 Å)", "Se3": "6 Sn (2 at 2.96, 2 at 2.99 and 2 at 3.07 Å)"}, "lowest_mixture_of_other_formulas": [{"formula": "SnSe", "space_group": "Pnma", "share_of_atoms": 0.833, "formation_energy_eV_per_atom": -0.478, "structure_is_from": "the Materials Project"}, {"formula": "SnPo", "space_group": "Fm-3m", "share_of_atoms": 0.167, "formation_energy_eV_per_atom": -0.144, "structure_is_by_analogy": true}], "energy_above_that_mixture_meV_per_atom": 55}, "structure": {"cell": {"a": 7.416, "b": 12.921, "c": 7.435, "beta": 109.72}, "sites": [["Sn", "4i", 0.2593, 0, 0.738], ["Sn", "8j", 0.2399, 0.3257, 0.7446], ["Po", "2a", 0, 0, 0], ["Se", "2d", 0, 0.5, 0.5], ["Se", "4g", 0, 0.3304, 0], ["Se", "4h", 0, 0.1593, 0.5]], "relaxed_in": "r²SCAN+rVV10", "before_relaxation": {"source": "a guess, made by putting other elements into another crystal's structure, with its cell estimated from like compounds, by learned potentials and a fit to DFT's volumes", "space_group": "C2/m", "cell": {"a": 7.488, "b": 13.018, "c": 7.504, "beta": 109.56}, "sites": [["Sn", "4i", 0.2567, 0, 0.731], ["Sn", "8j", 0.2407, 0.3249, 0.7484], ["Po", "2a", 0, 0, 0], ["Se", "2d", 0, 0.5, 0.5], ["Se", "4g", 0, 0.3286, 0], ["Se", "4h", 0, 0.1579, 0.5]]}}, "notes_on_the_results": {"notes": ["The states at the Fermi level are averaged over about 0.1 eV. The mesh of k-points doesn't resolve so few, so they and the Sommerfeld coefficient are only rough.", "Through its 5 Se, each Sn shares edges with 8 Sn, and corners with 9 Sn (Sn–Se–Sn 94 to 180°). That count leaves out Po.", "The formation energy is relative to grey Sn, simple cubic Po and trigonal Se.", "The relaxed crystal is itself among the listed phases, one built by analogy with a form of Sn₆TeSe₅.", "No moments survive from a start with parallel spins.", "Any gap is under 0.05 eV, as the valence and conduction bands touch or nearly do.", "Its bands, in r²SCAN+rVV10, touch or overlap only slightly, and that functional can close a real gap."]}, "run_times": {"relaxation_and_ground_state": ["The learned potential PET-MAD, first guess at the structure, which DFT may not use (12 atoms): 9 s on 4 vCPUs (Intel Xeon).", "Our DFT code, r²SCAN+rVV10 single point (12 atoms, 3×3×3 k-mesh, spin-polarised): 60 s on 4 vCPUs (Intel Xeon).", "Our DFT code, r²SCAN+rVV10 single point (12 atoms, 5×5×5 k-mesh): 14 s on 16 vCPUs (Intel Xeon).", "Our DFT code, r²SCAN+rVV10 relaxation (12 atoms, 4×4×4 k-mesh, 9 steps): 1.7 min on 16 vCPUs (Intel Xeon).", "Our DFT code, r²SCAN+rVV10 single point with band energies, 4 runs (12 atoms, 80 k-points): from 9 s (bands at 11 k-points) to 46 s (bands at 130 k-points) on 16 vCPUs, summing to 88 s.", "Our DFT code, r²SCAN+rVV10 single point with density of states (12 atoms, 4×4×4 k-mesh, 8×8×8 k-mesh for the density of states): 14 s on 16 vCPUs (AMD EPYC).", "Our DFT code, r²SCAN+rVV10+SOC single point with density of states (12 atoms, 4×4×4 k-mesh, 8×8×8 k-mesh for the density of states): 6.7 min on 16 vCPUs (Intel Xeon).", "Our DFT code, r²SCAN+rVV10+SOC single point with band energies, 2 runs (12 atoms, 4×4×4 k-mesh): 2.0 min (bands at 14 k-points) and 41 min (with a search for the band edges over many further k-points) on 16 vCPUs (Intel Xeon).", "Together these used 14 vCPU-hours."]}}